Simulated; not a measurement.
{"formula": "LiInTe2", "space_group": "I-42d", "property": "relaxed structure and ground state", "method": {"name": "rev-vdW-DF2", "program": "VASP 6.6.1", "in_general": "The crystal is relaxed with density functional theory in VASP, a plane-wave PAW code, using rev-vdW-DF2, a nonlocal van der Waals functional, with spin. DFT starts from a learned potential's guess (PET-MAD or PET-OMat) where that lies near the starting structure, and from the starting structure too where the guess goes far. A few collinear magnetic orders are tried wherever a moment survives, and the relaxation keeps the starting symmetry unless such an order lowers it. All this is at 0 K, for perfectly ordered crystals, without zero-point energy, spin–orbit coupling or a Hubbard U. VASP gives the energies, forces and stresses, and our own optimiser moves the atoms and the cell, with the stress corrected for the finite cutoff.", "caveats": ["Spin–orbit coupling, which is left out, may narrow this gap. In our tests on 257 tellurides, pooled over methods from PBE and r²SCAN to hybrids and G₀W₀, it took 0.2 eV off the gap in the median, and up to 0.6."]}, "structure": {"cell": {"a": 6.488, "c": 12.723}, "sites": [["Li", "4a", 0, 0, 0], ["In", "4b", 0, 0, 0.5], ["Te", "8d", 0.2412, 0.25, 0.125]], "relaxed_in": "rev-vdW-DF2", "starting_structure": "a calculated one from the Materials Project", "before_relaxation": {"space_group": "I-42d", "cell": {"a": 6.487, "c": 12.648}, "sites": [["Li", "4a", 0, 0, 0], ["In", "4b", 0, 0, 0.5], ["Te", "8d", 0.2435, 0.25, 0.125]]}}, "values": {"volume_Å3_per_atom": 33.47, "density_g_per_cm3": 4.68, "formation_energy_eV_per_atom": -0.598, "band_gap_eV": 1.34, "least_direct_gap_eV": 1.34, "magnetic_order": "none"}, "notes_on_the_results": {"notes": ["Relaxed LiInTe₂: space group I-42d, 8 atoms in the primitive cell, 33.47 Å³ per atom, 4.68 g/cm³", "Neighbours: Li has 4 Te at 2.76 Å [LiTe₄ tetrahedron]. In has 4 Te at 2.82 Å [InTe₄ tetrahedron]. Te has 2 Li at 2.76 Å and 2 In at 2.82 Å.", "Formation energy: −0.598 eV per atom, from bcc Li (space group Im-3m), tetragonal In (space group I4/mmm) and trigonal Te (space group P3_121).", "Magnetism: no moments survive from a start with parallel spins.", "Band gap (rev-vdW-DF2): 1.34 eV, direct, at Γ. Spin–orbit coupling, which is left out, may narrow this gap. In our tests on 257 tellurides, pooled over methods from PBE and r²SCAN to hybrids and G₀W₀, it took 0.2 eV off the gap in the median, and up to 0.6."]}, "run_times": {"this_calculation": ["VASP, rev-vdW-DF2 single point, 2 runs (8 atoms): 30 s (75 k-points) and 41 s (16 k-points, spin-polarised, light settings) on 16 vCPUs (AMD EPYC).", "The learned potential PET-OMat, finite-difference Hessian to precondition DFT's relaxation (8 atoms): 7 s on 4 vCPUs (Intel Xeon).", "VASP, rev-vdW-DF2 relaxation (8 atoms, 16 k-points, 3 steps): 77 s on 16 vCPUs (AMD EPYC).", "VASP, rev-vdW-DF2 single point with band energies (8 atoms, 32 k-points, bands at 42 k-points): 66 s on 16 vCPUs (AMD EPYC).", "Together these used 58 vCPU-minutes."]}}